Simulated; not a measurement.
{"formula": "Y2Ni7Zn3", "space_group": "P2/m", "property": "optical response and colour of a metal", "method": {"name": "r²SCAN", "program": "dft", "known_error": "In our tests on 21 metals, its reflectance near 633 nm missed the measured one by 4 percentage points in the median, but by 19 to 28 in copper, TiN and AuAl₂, and in an earlier test by 38 in VN."}, "notes": ["The spectrum is that of independent particles, without local fields or spin–orbit coupling. The free electrons' damping isn't calculated, but taken as 0.1 eV. The transitions between bands are smeared by 0.1 eV, and their lifetimes, which would smooth peaks and dips, are left out.", "A reflectance is a flat surface's at normal incidence, and the colour is that of its mirror reflection in daylight. They and ε are means over polarisations. The film is free-standing and has that mean ε, and the sunlight is AM1.5G. The sphere is far smaller than the wavelength, and a value for a range is a mean over photon energy.", "The lowest plasmon is taken as the first energy at which ε₁ rises through zero with an ε₂ under 2, or under 5 if that zero is sharp. The strongest peak of energy loss can lie far higher. Over 8 eV ε₁ often grazes zero, so the plasmon can be many eV wide, and another zero could have counted. Its energy hasn't been tested against measurement."], "structure": {"cell": {"a": 4.915, "b": 3.992, "c": 8.575, "beta": 90.85}, "sites": [["Y", "2m", 0.251, 0, 0.2422], ["Ni", "1b", 0, 0.5, 0], ["Ni", "1e", 0.5, 0.5, 0], ["Ni", "1f", 0, 0.5, 0.5], ["Ni", "2m", 0.2404, 0, 0.578], ["Ni", "2m", 0.2494, 0, 0.9218], ["Zn", "1h", 0.5, 0.5, 0.5], ["Zn", "2n", 0.241, 0.5, 0.7543]], "relaxed_in": "r²SCAN", "starting_structure": "a guess, made by putting other elements into another crystal's structure, and relaxing or resizing it with learned potentials"}, "values": {"unscreened_plasma_energy_of_free_electrons_eV": 3.32, "least_unscreened_plasma_energy_over_polarisations_eV": 3.06, "polarisation_of_plasmon_and_onset": "in the direction in which the crystal conducts best", "lowest_plasmon_eV": 13.18, "interband_onset_eV": null, "reflectance_percent": {"450 nm": 56, "550 nm": 62, "633 nm": 62, "650 nm": 62}, "permittivity_at_633_nm": {"ε1": -6.6, "ε2": 20}, "interband_ε2": {"0.5 eV": 125, "0.75 eV": 56, "1 eV": 41, "1.25 eV": 30, "1.5 eV": 24, "2 eV": 20, "3 eV": 10, "5 eV": 5.6}, "plasmonic_quality_−ε1/ε2_at_633_nm": 0.32, "colour_CIELAB": {"L*": 83, "a*": -2, "b*": 5, "C*": 5}, "sunlight_absorbed_by_an_opaque_piece_percent": 35, "daylight_through_a_10_nm_film_percent": 24, "width_of_hyperbolic_range_eV": 0.0, "absorption_of_a_small_sphere_in_water_um2_per_um3": {"400 to 700 nm": 19, "700 to 1350 nm": 4.7}, "mean_interband_ε2_from_800_to_2500_nm": 48}, "ground_state": {"method": "r²SCAN", "program": "dft", "energy_above_hull_meV_per_atom": 0, "magnetic_order": "none"}, "notes_on_the_results": {"notes": ["The free electrons' plasma energy is 3.32 eV (3.6 along b, 3.3 at 34° from a and 3.1 at 33° from c). The plasmon is given for light polarised in the direction in which the crystal conducts best. That polarisation's ε₁ first rises through zero at 6.39 eV, but with an ε₂ of 2.6 that is too damped to count as a plasmon. With such a loss a zero counts only if its width is under a fifth of its energy, and this one's width is 2.25 eV. The lowest zero that is sharp, or has little loss, is the plasmon at 13.18 eV.", "For light polarised in the direction in which the crystal conducts best, the ε₂ of the transitions between bands is already over 1 at 0.3 eV, the lowest energy that is looked at, so no onset is given. A clear window, in which it stays under 1 just above the plasmon, is looked for only where the plasmon lies under 5 eV.", "At 633 nm, depending on the polarisation, the reflectance runs from 57 to 66%, a contrast of 8 points by the unrounded values.", "The absorption of a small sphere of it in water has no strong, clear peak between 0.5 and 5 eV, but rises to 92 μm² per μm³ by 5 eV. The sphere's plasmon needs ε₁ near −3.5 and a small ε₂.", "From 6.39 eV to 8 eV, the highest that is looked at, ε₁ is negative for one polarisation and positive for another, and that is the widest of several such stretches. But to count as hyperbolic it has to be larger in size than ε₂ in both, and no such range is 0.05 eV wide. Within that stretch it comes nearest at 7.00 eV, where ε is −1.3 + 3.4i at 18° from c and 1.2 + 3.2i along b."]}, "run_times": {"this_property": ["r²SCAN single point with independent-particle optics (12 atoms, 378 k-points, 189-point k-mesh for the optics, 192 bands, k·p interpolation between the k-points): 67 s on 16 vCPUs (AMD EPYC)."]}}